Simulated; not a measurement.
{"material": "TiN(001) on TiB(210) (FeB structure)", "family": "metal films on borides", "design": {"metal": "TiN(001)", "substrate": "TiB(210)"}, "interface": "TiN(001) on TiB(210) (FeB structure)", "metal_structure": "rock salt", "model": "A clean film on a clean face, at 0 K. It is strained to a common cell with at least six of its atoms to a layer, and never to a smaller one or a multiple of that, even where the two lattices match, so it usually meets the face at many different sites. The work of adhesion is the work to part them, or twice the metal's surface energy if that is less. The contact angle follows from it by the Young–Dupré equation.", "method": "r²SCAN+rVV10 with PAW at 450 eV, in the DFT code. The learned potential PET-MAD searched for the face's reconstruction and the film's placing, and DFT relaxed the lowest that it found, with the ceramic's lower half held and the film's outer layers rigid. There is no dipole correction. Each material's crystal and surface energy, and an insulator's band edges, were calculated once beforehand, and aren't among this design's timed runs.", "check_against_measurements": {"summary": "The work of adhesion was compared with published wetting, mostly read at second hand (Samsonov 1973, Passerone 2006 and 2007, and others). Nearly all is of liquid drops, whose works were divided by 0.78, the median ratio of the liquids' measured tensions to the calculated surface energies. On 18 pairs, changes were 1.21 J/m² off, against 1.36 for predicting none. All 18 were calculated to wet fully, though 13 were measured at over 90°, perhaps on oxidised faces. Each value is then twice the metal's surface energy, whatever the substrate. With one disputed pair, Cu on TiB₂, the method is no better than predicting no change. The height is unchecked. Those pairs are all on TiB₂, ZrB₂ and HfB₂, so the other borides are unchecked, as are films of Sb, Bi and compounds.", "properties": {"work of adhesion": {"bar": "missed, with an error in a change of 1.21 J/m² where at most 0.45 was allowed, and 55% of signs right where 80% were needed", "least_change_taken_as_resolved": "1.3 J/m²"}}}, "warnings": ["The film is perfectly ordered, and none of its elements is let gather at a face. Its contact angle is only formal."], "caution": "Some of these results are doubtful; see the notes after them.", "work_of_adhesion_J_per_m2": 2.14, "work_to_part_J_per_m2": 2.14, "work_to_part_before_sides_relax_J_per_m2": 3.32, "work_to_part_by_PET_MAD_J_per_m2": 1.47, "given_back_as_sides_relax_J_per_m2": {"film": 0.55, "ceramic": 0.64}, "contact_angle_degrees": 79, "metal_surface_energy_J_per_m2": 1.78, "ceramic_surface_energy_mean_of_both_faces_J_per_m2": 3.15, "first_layer_above_highest_ceramic_atom_angstrom": 1.38, "first_layer_to_nearest_ceramic_atom": {"N–B": {"least_angstrom": 1.49, "mean_angstrom": 2.75, "film_atoms": 9, "film_atoms_near_the_least": 1, "near_means_within_angstrom": 0.35}, "N–Ti": {"least_angstrom": 2.15, "mean_angstrom": 2.67, "film_atoms": 9, "film_atoms_near_the_least": 3, "near_means_within_angstrom": 0.35}, "Ti–B": {"least_angstrom": 2.26, "mean_angstrom": 2.58, "film_atoms": 9, "film_atoms_near_the_least": 6, "near_means_within_angstrom": 0.35}, "Ti–Ti": {"least_angstrom": 2.6, "mean_angstrom": 2.83, "film_atoms": 9, "film_atoms_near_the_least": 5, "near_means_within_angstrom": 0.35}}, "in_the_top_angstrom_of_a_cell_of_the_bare_face": "4 B and 4 Ti", "area_angstrom2": 78.4, "film_principal_strains": [0.0153, -0.0391], "angle_as_laid_between_film_shortest_in_plane_bond_and_face_shortest_repeat_degrees": 43.4, "k_mesh": [3, 3, 1], "crystals": ["TiB is indexed in Pnma, with a = 6.091 Å, b = 3.044 Å, c = 4.550 Å, as DFT relaxed it. It started from the Crystallography Open Database's entry 9008946, which PET-MAD relaxed first."], "structure_relaxed_by_PET_MAD": {"cell_angstrom": [[-8.612, 0.0, 0.0], [0.0, -9.1, 0.0], [0.0, 0.0, 26.629]], "elements": ["B", "B", "B", "B", "Ti", "Ti", "Ti", "Ti", "Ti", "Ti", "Ti", "Ti", "B", "B", "B", "B", "B", "B", "B", "B", "Ti", "Ti", "Ti", "Ti", "Ti", "Ti", "Ti", "Ti", "B", "B", "B", "B", "B", "B", "B", "B", "Ti", "Ti", "Ti", "Ti", "Ti", "Ti", "Ti", "Ti", "B", "B", "B", "B", "B", "B", "B", "B", "Ti", "Ti", "Ti", "Ti", "Ti", "Ti", "Ti", "Ti", "B", "B", "B", "B", "Ti", "Ti", "Ti", "Ti", "Ti", "Ti", "Ti", "Ti", "Ti", "N", "N", "N", "N", "N", "N", "N", "N", "N", "Ti", "Ti", "Ti", "Ti", "Ti", "Ti", "Ti", "Ti", "Ti", "N", "N", "N", "N", "N", "N", "N", "N", "N", "Ti", "Ti", "Ti", "Ti", "Ti", "Ti", "Ti", "Ti", "Ti", "N", "N", "N", "N", "N", "N", "N", "N", "N", "Ti", "Ti", "Ti", "Ti", "Ti", "Ti", "Ti", "Ti", "Ti", "N", "N", "N", "N", "N", "N", "N", "N", "N"], "positions_angstrom": [[-2.519, -2.766, 5.5], [-2.519, -7.316, 5.5], [-6.825, -4.058, 5.5], [-6.825, -8.608, 5.5], [-4.529, -3.98, 5.612], [-4.529, -8.53, 5.612], [-0.222, -2.845, 5.612], [-0.222, -7.394, 5.612], [-1.956, -0.565, 6.034], [-1.956, -5.115, 6.034], [-6.262, -1.71, 6.034], [-6.262, -6.26, 6.034], [-3.867, -1.845, 6.2], [-3.867, -6.395, 6.2], [-8.173, -0.43, 6.2], [-8.173, -4.98, 6.2], [-4.717, -2.724, 7.527], [-4.717, -7.274, 7.527], [-0.411, -4.101, 7.527], [-0.411, -8.651, 7.527], [-6.681, -3.989, 7.739], [-6.681, -8.539, 7.739], [-2.375, -2.836, 7.739], [-2.375, -7.386, 7.739], [-4.078, -0.557, 8.168], [-4.078, -5.107, 8.168], [-8.384, -1.718, 8.168], [-8.384, -6.268, 8.168], [-1.742, -0.454, 8.35], [-1.742, -5.004, 8.35], [-6.048, -1.82, 8.35], [-6.048, -6.37, 8.35], [-6.858, -2.726, 9.709], [-6.848, -7.294, 9.726], [-2.569, -4.085, 9.71], [-2.555, -8.648, 9.649], [-0.22, -3.995, 9.88], [-0.191, -8.56, 9.903], [-4.538, -2.825, 9.924], [-4.522, -7.375, 9.878], [-6.214, -0.571, 10.431], [-6.242, -5.121, 10.295], [-1.934, -1.726, 10.259], [-1.917, -6.253, 10.261], [-3.914, -0.434, 10.52], [-3.897, -5.014, 10.524], [-8.187, -1.821, 10.541], [-8.153, -6.402, 10.522], [-4.762, -4.201, 11.859], [-4.608, -8.496, 11.857], [-0.444, -2.751, 11.806], [-0.4, -7.223, 11.809], [-2.488, -4.018, 12.107], [-2.305, -8.498, 11.83], [-6.66, -2.904, 12.014], [-6.667, -7.345, 12.265], [-8.64, -0.664, 12.59], [-8.494, -5.006, 12.393], [-3.981, -1.517, 12.525], [-3.934, -6.401, 12.468], [-1.839, -1.934, 12.394], [-1.698, -6.275, 12.455], [-6.367, -0.964, 13.36], [-6.013, -5.202, 12.496], [-10.561, -8.438, 14.723], [-10.541, -5.491, 14.69], [-10.568, -11.514, 14.612], [-7.708, -8.436, 14.872], [-7.618, -5.513, 14.861], [-7.726, -11.603, 14.783], [-13.417, -8.491, 14.514], [-13.481, -5.39, 14.786], [-13.478, -11.608, 14.872], [-12.075, -6.937, 14.676], [-11.969, -3.943, 14.708], [-12.062, -10.052, 14.66], [-9.118, -6.985, 14.909], [-9.1, -4.015, 14.667], [-9.088, -9.983, 14.698], [-6.277, -7.043, 14.713], [-6.269, -3.917, 14.832], [-6.267, -10.005, 14.871], [-12.004, -10.017, 16.831], [-12.02, -6.987, 16.842], [-11.974, -3.953, 16.886], [-9.15, -10.023, 16.854], [-9.154, -6.984, 16.94], [-9.143, -3.965, 16.878], [-6.256, -10.009, 16.89], [-6.25, -7.006, 16.9], [-6.257, -3.948, 16.933], [-10.584, -8.508, 16.819], [-10.573, -5.475, 16.862], [-10.563, -11.533, 16.83], [-7.7, -8.511, 16.913], [-7.692, -5.474, 16.909], [-7.705, -11.536, 16.866], [-13.431, -8.507, 16.825], [-13.435, -5.472, 16.874], [-13.431, -11.529, 16.902], [-10.568, -8.503, 19.016], [-10.568, -5.47, 19.016], [-10.568, -11.537, 19.016], [-7.698, -8.503, 19.016], [-7.698, -5.47, 19.016], [-7.698, -11.537, 19.016], [-13.439, -8.503, 19.016], [-13.439, -5.47, 19.016], [-13.439, -11.537, 19.016], [-12.004, -6.987, 19.016], [-12.004, -3.954, 19.016], [-12.004, -10.02, 19.016], [-9.133, -6.987, 19.016], [-9.133, -3.954, 19.016], [-9.133, -10.02, 19.016], [-6.262, -6.987, 19.016], [-6.262, -3.954, 19.016], [-6.262, -10.02, 19.016], [-12.004, -10.02, 21.129], [-12.004, -6.987, 21.129], [-12.004, -3.954, 21.129], [-9.133, -10.02, 21.129], [-9.133, -6.987, 21.129], [-9.133, -3.954, 21.129], [-6.262, -10.02, 21.129], [-6.262, -6.987, 21.129], [-6.262, -3.954, 21.129], [-10.568, -8.503, 21.129], [-10.568, -5.47, 21.129], [-10.568, -11.537, 21.129], [-7.698, -8.503, 21.129], [-7.698, -5.47, 21.129], [-7.698, -11.537, 21.129], [-13.439, -8.503, 21.129], [-13.439, -5.47, 21.129], [-13.439, -11.537, 21.129]]}, "structure_relaxed_by_DFT": {"cell_angstrom": [[-8.612, 0.0, 0.0], [0.0, -9.1, 0.0], [0.0, 0.0, 26.629]], "elements": ["B", "B", "B", "B", "Ti", "Ti", "Ti", "Ti", "Ti", "Ti", "Ti", "Ti", "B", "B", "B", "B", "B", "B", "B", "B", "Ti", "Ti", "Ti", "Ti", "Ti", "Ti", "Ti", "Ti", "B", "B", "B", "B", "B", "B", "B", "B", "Ti", "Ti", "Ti", "Ti", "Ti", "Ti", "Ti", "Ti", "B", "B", "B", "B", "B", "B", "B", "B", "Ti", "Ti", "Ti", "Ti", "Ti", "Ti", "Ti", "Ti", "B", "B", "B", "B", "Ti", "Ti", "Ti", "Ti", "Ti", "Ti", "Ti", "Ti", "Ti", "N", "N", "N", "N", "N", "N", "N", "N", "N", "Ti", "Ti", "Ti", "Ti", "Ti", "Ti", "Ti", "Ti", "Ti", "N", "N", "N", "N", "N", "N", "N", "N", "N", "Ti", "Ti", "Ti", "Ti", "Ti", "Ti", "Ti", "Ti", "Ti", "N", "N", "N", "N", "N", "N", "N", "N", "N", "Ti", "Ti", "Ti", "Ti", "Ti", "Ti", "Ti", "Ti", "Ti", "N", "N", "N", "N", "N", "N", "N", "N", "N"], "positions_angstrom": [[-2.519, -2.766, 5.5], [-2.519, -7.316, 5.5], [-6.825, -4.058, 5.5], [-6.825, -8.608, 5.5], [-4.529, -3.98, 5.612], [-4.529, -8.53, 5.612], [-0.222, -2.845, 5.612], [-0.222, -7.394, 5.612], [-1.956, -0.565, 6.034], [-1.956, -5.115, 6.034], [-6.262, -1.71, 6.034], [-6.262, -6.26, 6.034], [-3.867, -1.845, 6.2], [-3.867, -6.395, 6.2], [-8.173, -0.43, 6.2], [-8.173, -4.98, 6.2], [-4.717, -2.724, 7.527], [-4.717, -7.274, 7.527], [-0.411, -4.101, 7.527], [-0.411, -8.651, 7.527], [-6.681, -3.989, 7.739], [-6.681, -8.539, 7.739], [-2.375, -2.836, 7.739], [-2.375, -7.386, 7.739], [-4.078, -0.557, 8.168], [-4.078, -5.107, 8.168], [-8.384, -1.718, 8.168], [-8.384, -6.268, 8.168], [-1.742, -0.454, 8.35], [-1.742, -5.004, 8.35], [-6.048, -1.82, 8.35], [-6.048, -6.37, 8.35], [-6.868, -2.726, 9.702], [-6.859, -7.289, 9.724], [-2.582, -4.101, 9.709], [-2.564, -8.662, 9.648], [-0.227, -4.004, 9.878], [-0.218, -8.555, 9.916], [-4.557, -2.834, 9.929], [-4.536, -7.388, 9.864], [-6.216, -0.57, 10.431], [-6.254, -5.123, 10.314], [-1.928, -1.732, 10.249], [-1.919, -6.276, 10.266], [-3.918, -0.441, 10.506], [-3.903, -5.026, 10.519], [-8.2, -1.822, 10.526], [-8.163, -6.4, 10.536], [-4.761, -4.192, 11.853], [-4.628, -8.507, 11.878], [-0.449, -2.757, 11.773], [-0.396, -7.258, 11.838], [-2.491, -4.016, 12.068], [-2.316, -8.506, 11.824], [-6.662, -2.886, 12.007], [-6.66, -7.367, 12.236], [-8.651, -0.666, 12.58], [-8.504, -5.002, 12.398], [-3.977, -1.515, 12.503], [-3.938, -6.415, 12.461], [-1.84, -1.944, 12.386], [-1.7, -6.296, 12.479], [-6.371, -0.968, 13.319], [-6.028, -5.203, 12.518], [-10.562, -8.425, 14.638], [-10.54, -5.484, 14.674], [-10.552, -11.52, 14.596], [-7.719, -8.413, 14.803], [-7.597, -5.498, 14.779], [-7.731, -11.62, 14.729], [-13.393, -8.472, 14.454], [-13.478, -5.416, 14.729], [-13.462, -11.629, 14.782], [-12.067, -6.94, 14.662], [-11.968, -3.951, 14.712], [-12.048, -10.064, 14.635], [-9.121, -6.994, 14.876], [-9.092, -4.013, 14.636], [-9.08, -9.985, 14.671], [-6.28, -7.052, 14.698], [-6.258, -3.915, 14.773], [-6.258, -9.996, 14.805], [-12.014, -10.016, 16.766], [-12.016, -6.991, 16.783], [-11.967, -3.947, 16.842], [-9.144, -10.023, 16.781], [-9.149, -6.974, 16.874], [-9.139, -3.968, 16.806], [-6.246, -10.009, 16.813], [-6.237, -7.015, 16.839], [-6.258, -3.946, 16.866], [-10.58, -8.508, 16.782], [-10.57, -5.478, 16.824], [-10.563, -11.528, 16.802], [-7.698, -8.505, 16.856], [-7.688, -5.476, 16.857], [-7.702, -11.538, 16.818], [-13.429, -8.503, 16.793], [-13.432, -5.471, 16.828], [-13.429, -11.538, 16.841], [-10.564, -8.504, 18.964], [-10.564, -5.47, 18.964], [-10.564, -11.537, 18.964], [-7.693, -8.504, 18.964], [-7.693, -5.47, 18.964], [-7.693, -11.537, 18.964], [-13.435, -8.504, 18.964], [-13.435, -5.47, 18.964], [-13.435, -11.537, 18.964], [-12.0, -6.987, 18.964], [-12.0, -3.954, 18.964], [-12.0, -10.02, 18.964], [-9.129, -6.987, 18.964], [-9.129, -3.954, 18.964], [-9.129, -10.02, 18.964], [-6.258, -6.987, 18.964], [-6.258, -3.954, 18.964], [-6.258, -10.02, 18.964], [-12.0, -10.02, 21.077], [-12.0, -6.987, 21.077], [-12.0, -3.954, 21.077], [-9.129, -10.02, 21.077], [-9.129, -6.987, 21.077], [-9.129, -3.954, 21.077], [-6.258, -10.02, 21.077], [-6.258, -6.987, 21.077], [-6.258, -3.954, 21.077], [-10.564, -8.504, 21.077], [-10.564, -5.47, 21.077], [-10.564, -11.537, 21.077], [-7.693, -8.504, 21.077], [-7.693, -5.47, 21.077], [-7.693, -11.537, 21.077], [-13.435, -8.504, 21.077], [-13.435, -5.47, 21.077], [-13.435, -11.537, 21.077]]}, "notes_on_the_results": {"warnings": ["This interface has reacted: the film has pulled 1 B out of place, breaking each one's shortest bond to the ceramic. So these works are not those of an intact interface.", "The ceramic's top, from which the height is taken, is at its highest B, and 0.77 Å above the bare face's. Of the atoms in its outer 1 Å, 1 of 8 B has risen by 0.77 Å, 2 of 8 Ti have risen by 0.14 to 0.22 Å, 1 of 8 B has sunk by 0.17 Å and 1 of 8 Ti has sunk by 0.19 Å. The rest have kept their heights within 0.1 Å."]}, "run_times": ["search of a film's placings with PET-MAD (136 atoms): 96 s on 16 vCPUs (Intel Xeon).", "r²SCAN+rVV10 relaxation of a slab, 5 runs (64 to 136 atoms): 68 to 608 s each on 16 vCPUs (AMD EPYC, Intel Xeon)."]}